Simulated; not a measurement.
{"formula": "NaGdMgWO6", "space_group": "P2_1", "property": "Bader charges", "method": {"name": "r²SCAN, with Bader's analysis of the density", "program": "our DFT code", "known_error": "In our tests on over 100 crystals, our DFT code's and VASP's mean charges of an element differed by 0.01 e in the median, and by about 0.3 e at most, in perchlorates, where our DFT code's match a calculation with all the electrons."}, "notes": ["Sites are numbered by element in the order of the structure's list, and are given only where an element's atoms differ by 0.05 e or more.", "A Bader charge is not an oxidation state: in a salt it's usually smaller, and in an alloy it also counts how the atoms share the space.", "Our own script averages the atoms' charges, and gives any maximum of the density on a bond between two like atoms of a non-metal or metalloid to those atoms.", "The values leave out spin–orbit coupling.", "The remaining notes are on the crystal's structure and ground state.", "In a wide-gap oxide of Ti, V, Nb, Ta, Mo or W, the gap in r²SCAN is typically 0 to 15% below the measured edge of absorption, by our tests.", "r²SCAN can choose the wrong magnetic order, or give one to a crystal that really has none."], "structure": {"cell": {"a": 5.378, "b": 5.506, "c": 7.813, "beta": 90.31}, "sites": [["Na", "2a", 0.2467, 0, 0.001], ["Gd", "2a", 0.2618, 0.0876, 0.5005], ["Mg", "2a", 0.2504, 0.5377, 0.7537], ["W", "2a", 0.2409, 0.5318, 0.2348], ["O", "2a", 0.0465, 0.217, 0.7784], ["O", "2a", 0.0699, 0.2359, 0.2174], ["O", "2a", 0.1552, 0.5037, 0.4949], ["O", "2a", 0.3272, 0.5586, 0.011], ["O", "2a", 0.4466, 0.8073, 0.3087], ["O", "2a", 0.4699, 0.8311, 0.6914]], "relaxed_in": "r²SCAN", "starting_structure": "a calculated one from the Open Quantum Materials Database"}, "values": {"mean_charges_e": {"Na": 0.89, "Gd": 2.18, "Mg": 1.77, "W": 3.12, "O": -1.33}, "charges_of_unlike_sites_e": {"O1": -1.28, "O2": -1.3, "O3": -1.4, "O4": -1.25, "O5": -1.35, "O6": -1.37}, "mean_basin_volumes_Å3": {"Na": 8.1, "Gd": 13.7, "Mg": 4.6, "W": 8.6, "O": 13.4}}, "ground_state": {"method": "r²SCAN", "program": "our DFT code", "energy_above_hull_meV_per_atom": 0, "magnetic_order": "antiferromagnetic"}, "run_times": {"this_property": ["Our DFT code, r²SCAN single point with Bader charges (20 atoms, 168 k-points, spin-polarised): 94 s on 16 vCPUs (AMD EPYC)."]}}